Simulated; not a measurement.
{"formula": "La6Ir3As", "space_group": "P2_1/m", "property": "Mössbauer parameters", "of": {"nucleus": "193Ir"}, "method": {"name": "r²SCAN", "program": "dft", "known_error": "These runs use's own PAW data, which differ from the ground state's."}, "notes": ["Spin–orbit coupling is left out, which can move the gradients at and beside Ir. In our tests it moved some heavy elements' by next to nothing, and Bi's in Bi₂Se₃ by over half."], "structure": {"cell": {"a": 11.993, "b": 4.262, "c": 12.157, "beta": 108.14}, "sites": [["La", "2e", 0.0408, 0.25, 0.3972], ["La", "2e", 0.1036, 0.25, 0.9416], ["La", "2e", 0.3749, 0.25, 0.544], ["La", "2e", 0.5794, 0.25, 0.9069], ["La", "2e", 0.7156, 0.25, 0.2368], ["La", "2e", 0.7762, 0.25, 0.7367], ["Ir", "2e", 0.0527, 0.25, 0.1671], ["Ir", "2e", 0.3442, 0.25, 0.9172], ["Ir", "2e", 0.8072, 0.25, 0.5016], ["As", "2e", 0.4461, 0.25, 0.3113]], "relaxed_in": "r²SCAN", "starting_structure": "a calculated one from the Alexandria database"}, "values": {"sites": {"Ir1": {"isomer_shift_mm_per_s": 3.6, "quadrupole_splitting_mm_per_s": -2.42, "Vzz_1e21_V_per_m2": -15.6, "asymmetry": 0.23, "Vzz_axis": "at 58° to its shortest bond (to La)"}, "Ir2": {"isomer_shift_mm_per_s": 3.72, "quadrupole_splitting_mm_per_s": 2.67, "Vzz_1e21_V_per_m2": 16.2, "asymmetry": 0.66, "Vzz_axis": "along b"}, "Ir3": {"isomer_shift_mm_per_s": 3.29, "quadrupole_splitting_mm_per_s": -3.68, "Vzz_1e21_V_per_m2": -23.8, "asymmetry": 0.13, "Vzz_axis": "at 85° to its shortest bond (to La)"}}, "mean_isomer_shift_mm_per_s": 3.54}, "ground_state": {"method": "r²SCAN", "program": "dft", "energy_above_hull_meV_per_atom": 26, "magnetic_order": "none"}, "notes_on_the_results": {"notes": ["The parameters are for atoms at rest. Velocities are for the γ ray of 73 keV. The splitting has the sign of eQVzz, for the ground level's tabulated quadrupole moment Q of +751 mb (Stone, IAEA, INDC(NDS)-0833, 2021). A site's number counts its element's sites in the structure's order.", "By Löwdin's projections in the DFT code, Ir1's d orbitals hold 8.16 electrons, and dxy + dx²−y² − (dxz + dyz)/2 − dz² is −0.03, with z along the axis of Vzz; Ir2's d orbitals hold 8.11 electrons, and dxy + dx²−y² − (dxz + dyz)/2 − dz² is +0.02, with z along the axis of Vzz; Ir3's d orbitals hold 8.12 electrons, and dxy + dx²−y² − (dxz + dyz)/2 − dz² is −0.01, with z along the axis of Vzz. These counts move charge from anions to cations, so they compare only between sites with like neighbours, and to about 0.03 electron. A positive imbalance makes Vzz more positive, but uneven p orbitals, which aren't counted, often outweigh it.", "The isomer shift is against Ir metal, from the density at the nucleus by a straight line that is fitted to the measured shifts of 7 sites. So few sites make the known error itself unsure, and five of them are complex ions, which we calculated in salts of our own choice."]}, "run_times": {"this_property": ["r²SCAN single point with electric field gradients (20 atoms, 360 k-points): 2.5 min on 16 vCPUs (Intel Xeon).", "r²SCAN single point with electric field gradients on a coarser k-mesh as a check (20 atoms, 144 k-points): 1.9 min on 4 vCPUs (Intel Xeon).", "r²SCAN single point (20 atoms, 144 k-points): 1.9 min on 16 vCPUs (Intel Xeon).", "Together these used 78 vCPU-minutes."]}}